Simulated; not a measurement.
{"formula": "Y3Ru2Ga4", "space_group": "C2/m", "property": "relaxed structure and formation energy", "method": {"name": "r²SCAN", "program": "dft", "known_error": "On alloys and other crystals with few anions or none in our tests, it missed measured formation enthalpies by 0.05 eV per atom and volumes by 1.5% on average. Its competing phases and elements may have used any of our builds. Put on one zero, their energies agreed within 0.13 meV per atom in nine of ten, but about one magnetic run in fifty ended in another state."}, "notes": ["A learned potential took the relaxation's first steps, and DFT finished it. No distortion of lower symmetry was looked for, except any that an order of spins or orbitals brings, so the crystal may be unstable against one.", "The hull is built from a list of measured and predicted phases of these elements, in the same method. Most of those were relaxed by a learned potential and then loosely by DFT, which in a few left the potential's cell as it was.", "In our tests the cohesive energies of 22 transition metals missed by 0.4 eV per atom on average, and a compound carries its elements' errors in proportion.", "The states at the Fermi level are averaged over about 0.1 eV.", "A label such as Y1 counts that element's sites, in the structure's order.", "The formation energy is relative to hcp Y (ferromagnetic in r²SCAN, unlike the real metal; the moments lower that metal by about 40 meV per Y atom), hcp Ru and α-Ga."], "values": {"formation_energy_eV_per_atom": -0.621, "energy_above_hull_meV_per_atom": 55, "cohesive_energy_eV_per_atom": 4.66, "band_gap_eV": 0.0, "states_at_fermi_level_per_eV_per_atom": 0.44, "unenhanced_sommerfeld_coefficient_mJ_per_K2_per_mol_of_atoms": 1.03, "density_g_per_cm3": 6.93, "volume_Å3_per_atom": 19.9, "magnetic_order": "none", "dimensions_of_bonding": 3, "is_polar": false, "nearest_neighbours_Å": {"Ru–Ga": 2.51, "Y–Ga": 2.97}, "neighbours": {"Y1": "8 Ga (4 at 2.97, 2 at 3.24 and 2 at 3.31 Å), 2 Ru at 3.15 Å and 4 Y at 3.74 Å", "Y2": "6 Ga at 2.99 to 3.17 Å, 4 Ru (1 at 3.07, 2 at 3.19 and 1 at 3.29 Å) and 5 Y (1 at 3.57, 2 at 3.65 and 2 at 3.74 Å)", "Ru": "5 Ga (3 at 2.51 and 2 at 2.64 Å) and 5 Y at 3.07 to 3.29 Å", "Ga1": "2 Ru at 2.51 Å, 2 Ga at 2.73 and 2.77 Å and 6 Y at 3.02 to 3.31 Å", "Ga2": "3 Ru (1 at 2.51 and 2 at 2.64 Å), 3 Ga (2 at 2.66 and 1 at 2.73 Å) and 4 Y (2 at 2.97, 1 at 2.99 and 1 at 3.24 Å)"}, "lowest_mixture_of_other_formulas": [{"formula": "Y2RuGa3", "space_group": "P6_3/mmc", "share_of_atoms": 0.667, "formation_energy_eV_per_atom": -0.711, "structure_is_from": "Alexandria"}, {"formula": "YRuGa", "space_group": "Pnma", "share_of_atoms": 0.333, "formation_energy_eV_per_atom": -0.606, "structure_is_from": "OQMD"}], "energy_above_that_mixture_meV_per_atom": 55}, "structure": {"cell": {"a": 10.37, "b": 4.308, "c": 8.303, "beta": 105.07}, "sites": [["Y", "2a", 0, 0, 0], ["Y", "4i", 0.3817, 0, 0.6224], ["Ru", "4i", 0.2903, 0, 0.2399], ["Ga", "4i", 0.097, 0, 0.65], ["Ga", "4i", 0.296, 0, 0.9389]], "relaxed_in": "r²SCAN", "before_relaxation": {"source": "a calculated one from the Alexandria database", "space_group": "C2/m", "cell": {"a": 10.402, "b": 4.342, "c": 8.334, "beta": 104.9}, "sites": [["Y", "2a", 0, 0, 0], ["Y", "4i", 0.3812, 0, 0.6223], ["Ru", "4i", 0.2883, 0, 0.2416], ["Ga", "4i", 0.0957, 0, 0.65], ["Ga", "4i", 0.2987, 0, 0.9401]]}}, "notes_on_the_results": {"notes": ["Another structure of this formula, one from Alexandria in space group C2/m too but with its atoms arranged differently, lies 33 meV per atom below the crystal. That structure has a formation energy of −0.654 eV per atom and 20.0 Å³ per atom, and is listed with 9 atoms in its primitive cell. On its own mesh of k-points, that structure's gap is zero in r²SCAN.", "No lower state came from starting with parallel or opposed spins."]}, "run_times": {"relaxation_and_ground_state": ["The learned potential PET-MAD, first guess at the structure, which DFT may not use (9 atoms): 13 s on 4 vCPUs (Intel Xeon).", "r²SCAN single point, 5 runs (9 atoms): from 13 s (192 k-points, light settings) to 27 s (240 k-points, light settings) on 4 vCPUs (Intel Xeon), summing to 97 s.", "r²SCAN single point, 9 runs: from 5 s (9 atoms, 192 k-points, spin-polarised, light settings) to 50 s (18 atoms, 120 k-points, spin-polarised, light settings) on 16 vCPUs, summing to 2.8 min.", "r²SCAN relaxation (9 atoms, 240 k-points, 6 steps): 8 s on 16 vCPUs (AMD EPYC).", "r²SCAN single point with band energies (9 atoms, 240 k-points, bands at 369 k-points): 10 s on 16 vCPUs (AMD EPYC).", "Together these used 57 vCPU-minutes."]}}